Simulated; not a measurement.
{"formula": "Li3NdHo2Se6", "space_group": "C2/m", "property": "refractive index and optical absorption", "method": {"name": "r²SCAN by independent particles, moved to HSE06's gap, without excitons, local fields, phonons or spin–orbit coupling", "program": "our DFT code", "known_error": "We have no test with 4f electrons held in the core, and in our tests on 54 other crystals with direct gaps over 1.2 eV, it missed the refractive index measured below the gap by 3% on average."}, "notes": ["The 4f electrons of Nd and Ho are held in the core, so every transition from or to them is missing, and the real crystal can absorb light below these onsets.", "The onsets share the error of HSE06's gap. In our tests on six semiconductors with 4f electrons in the core, HSE06's gap was narrower than the measured one, mostly an edge of absorption, by 0.35 eV on average and by up to 0.6.", "Coordinates of k are in the reciprocal axes of the conventional cell.", "The remaining notes are on the crystal's structure and ground state.", "Nd and Ho are calculated as trivalent, with their 4f electrons held in the core, so those moments and levels are left out. Their PAW files are pslibrary's, regenerated with an added f projector that was set by agreement with VASP.", "The gap in r²SCAN is typically 20 to 30% too narrow, by our tests."], "caution": "Some of these results are doubtful; see the notes after them.", "values": {"refractive_index_at_long_wavelengths": 2.47, "electronic_permittivity": 6.12, "refractive_index_at_589_nm": 2.65, "refractive_index_at_589_nm_by_polarisation": {"perpendicular to the ab plane": 2.55, "along a": 2.7, "along b": 2.7}, "birefringence_at_long_wavelengths": 0.112, "birefringence_at_589_nm": 0.152, "abbe_number": null, "onset_of_direct_absorption_at_1_per_μm_eV": 3.39, "onset_above_band_gap_eV": 1.1, "onset_of_direct_absorption_at_10_per_μm_eV": 3.46, "direct_absorption_at_589_nm_per_μm": 0, "efficiency_of_an_ideal_solar_cell_0.5_μm_thick_by_direct_absorption_percent": 1.4}, "structure": {"cell": {"a": 7.088, "b": 12.281, "c": 6.914, "beta": 109.94}, "sites": [["Li", "2a", 0, 0, 0], ["Li", "4g", 0, 0.3307, 0], ["Nd", "2d", 0, 0.5, 0.5], ["Ho", "4h", 0, 0.1665, 0.5], ["Se", "4i", 0.2411, 0, 0.7538], ["Se", "8j", 0.2445, 0.1716, 0.248]], "relaxed_in": "r²SCAN", "starting_structure": "a calculated one from the Alexandria database"}, "ground_state": {"method": "r²SCAN", "program": "our DFT code", "energy_above_hull_meV_per_atom": 3, "magnetic_order_without_4f_moments": "none"}, "notes_on_the_results": {"notes": ["Every transition is moved up by 0.44 eV, which makes the least direct gap 2.86 eV, as in HSE06. The band gap in HSE06 is 2.29 eV, and without phonons nothing is absorbed between the two.", "The transition across r²SCAN's least direct gap, at the zone-boundary point k = (0.5, 0.5, −0.5), is weak: its Kane energy 2|p|²/m is 0.01 eV, as a mean over polarisations. The first transition at that point whose mean Kane energy is 1 eV or more lies 0.57 eV higher.", "Direct absorption that is under 1 per μm, but can still matter in a thick piece, begins at the least direct gap of 2.86 eV.", "The polarisations' onsets lie close together: their spread, from where one reaches 1 per μm to where all do, is 0.02 eV.", "Up to 10 eV, the mean ε₂, smoothed by 0.1 eV, has peaks of 12 at 3.9 eV and 11 at 6.4 eV.", "The mean index rises by 0.1615 from 656 to 486 nm, for an Abbe number of 10.2, which doesn't count, since with phonons the crystal would absorb some of that light across its indirect gap.", "Sunlight (AM1.5G) offers 9.1 mA/cm² above the band gap of 2.29 eV, of which a film 500 nm thick on a mirror, with no reflection at its front, absorbs 0.8 by direct transitions. With only the radiative loss of a perfect absorber with that gap, a film's efficiency would be 1.4%. With so indirect a gap a real film also absorbs with a phonon's help, as silicon does, and could be far more efficient."]}, "run_times": {"this_property": ["Our DFT code, HSE06 single point with band energies (12 atoms, 36 k-points, bands at 3 k-points): 2.1 min on 16 vCPUs (Intel Xeon).", "Our DFT code, r²SCAN single point with independent-particle optics (12 atoms, 4×4×4 k-mesh, 137 bands, k·p interpolation between the k-points): 99 s on 4 vCPUs (Intel Xeon).", "Our DFT code, r²SCAN single point with independent-particle optics (12 atoms, 4×4×4 k-mesh, 1 k-point for the optics, 36 empty bands): 27 s on 4 vCPUs (Intel Xeon).", "Together these used 42 vCPU-minutes."]}}